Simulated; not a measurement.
{"formula": "BaPu2F8", "space_group": "P-1", "property": "magnetic ground state among collinear orders", "method": {"name": "r²SCAN+U (U = 1 eV on Pu)", "program": "dft", "known_error": "Our tests don't give its error for the magnetic order of a compound of Np or Pu, and it can choose the wrong order, or give one to a crystal that really has none."}, "notes": ["The moments are spins alone, and a site's is that within a sphere whose radius is about 0.4 of its atom's shortest bond.", "The values with spin–orbit coupling rest on a further run, with no atom moved and the spins started along c. All the others leave it out. A small change in an actinide's spin doesn't show that the coupling matters little.", "The moments on plutonium are the spins alone, without the orbital moment, which opposes the spin and is usually as large or larger. The real moments on plutonium, and their order, may be quite different, or they may vanish. With five 5f electrons plutonium's real moment is about 1 μB at most, and with six it is zero, so a larger spin here doesn't mean a larger real moment.", "With spin–orbit coupling a gap in r²SCAN+U is usually too narrow, so it needn't be nearer the real one than the gap without."], "caution": "Some of these results are doubtful; see the notes after them.", "structure": {"cell": {"a": 4.172, "b": 6.22, "c": 7.05, "alpha": 65.81, "beta": 76.81, "gamma": 88.64}, "sites": [["Ba", "1a", 0, 0, 0], ["Pu", "2i", 0.3954, 0.3316, 0.3347], ["F", "2i", 0.056, 0.762, 0.7643], ["F", "2i", 0.1777, 0.424, 0.6384], ["F", "2i", 0.4249, 0.9274, 0.3534], ["F", "2i", 0.4657, 0.6942, 0.0362]], "relaxed_in": "r²SCAN+U (U = 1 eV on Pu)", "starting_structure": "a calculated one from the Alexandria database"}, "values": {"magnetic_order": "antiferromagnetic", "kind_of_order_is_decided_in_this_method": true, "net_moment_μB_per_formula_unit": 0.0, "site_moments_μB": {"Pu": [4.42, -4.42]}, "with_spin_orbit": {"sizes_of_spin_moments_μB": {"Pu": 4.28}}, "without_it_on_the_same_k_points": {"sizes_of_spin_moments_μB": {"Pu": 4.42}}, "list_of_orders": [{"order": "spins opposed in all of the Pu–Pu pairs at 3.95 Å, all at 4.01 Å and none at 4.18 Å", "energy_meV_per_magnetic_atom": -0.9}, {"order": "the ground state's order (spins opposed in all of the Pu–Pu pairs at 3.95 Å, all at 4.01 Å and 1/3 at 4.18 Å)", "energy_meV_per_magnetic_atom": -0.7}, {"order": "spins opposed in all of the Pu–Pu pairs at 3.95 Å, none at 4.01 Å and 1/3 at 4.18 Å", "energy_meV_per_magnetic_atom": -0.6}, {"order": "spins opposed in all of the Pu–Pu pairs at 3.95 Å, none at 4.01 Å and none at 4.18 Å", "energy_meV_per_magnetic_atom": -0.3}, {"order": "parallel spins", "energy_meV_per_magnetic_atom": 0}]}, "ground_state": {"method": "r²SCAN+U", "program": "dft", "energy_above_hull_meV_per_atom": 26}, "notes_on_the_results": {"notes": ["By their coarse meshes of k-points, the list's energies can be several meV off.", "The lowest orders that were compared lie within 1 meV per magnetic atom of each other, so in this method the crystal would order only below about 10 K, if at all, unless other pairs of spins couple more strongly.", "The crystal's relaxation moved far from the starting structure.", "The crystal's relaxation began in space group C2/m with 11 atoms in the primitive cell, and didn't keep that symmetry.", "Spins are opposed in all of the Pu–Pu pairs at 3.95 Å and in all at 4.01 Å. The spins form alternating (001) layers, 2.1 to 4.2 Å apart.", "This is the lowest state found from 21 collinear starts. The list's distances and energies, per Pu, are from rougher runs with fewer k-points, on the structure relaxed from parallel spins. With the full k-points, and relaxed only where that promised a gain, this state lies 0.8 meV per Pu below parallel spins. Relaxing this order promised next to no gain, so its structure is the one to which the parallel start relaxed. The order that is lowest in the list has no final run to set against this one, so the pattern of the opposed spins is in doubt. The list leaves out further states, from −0.2 up.", "The electrons with a U may settle in several states, and this is the lowest that a search found in this cell. The orbitals with a U have less symmetry than the starting structure, and the atoms were free to follow. An order of f orbitals can distort a crystal far more here than it really does."]}}